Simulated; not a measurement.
{"formula": "Sb2Te2Se", "space_group": "R-3m", "property": "point defect", "of": {"defect": "interstitial Sb"}, "method": {"name": "r²SCAN+rVV10 supercell at one k-point, searched from several starting structures in PBEsol, corrected for its size, and set against HSE06's band edges", "program": "VASP 6.6.1, with our DFT code for the band edges and the permittivity, and pydefect 0.10.1 for the correction", "known_error": "This sort of defect wasn't checked systematically, but donors' levels deeper than 0.1 eV were 0.4 eV from measured ones on average, and anion vacancies' 0.6 eV; formation energies were 0.5 eV off for Schottky and Frenkel pairs, nearly all in halides, and a like calculation of neutral oxygen vacancies was 0.8 eV off."}, "notes": ["Only its likeliest places were calculated, so a lower one may have been missed. Only the nearest neighbours are listed, so longer bonds may be left out.", "The remaining notes are on the crystal's structure and ground state.", "The ground state's two gaps alone don't show whether spin–orbit coupling has inverted the bands.", "Without spin–orbit coupling, a narrow gap in r²SCAN+rVV10 of a compound of Sb, Te, Hg or Tl can be too wide as well as too narrow.", "With spin–orbit coupling a gap in r²SCAN+rVV10 is usually too narrow, unless the bands are inverted, so it needn't be nearer the real one than the gap without."], "caution": "Some of these results are doubtful; see the notes after them.", "values": {"host_band_gap_eV": 0.35, "stable_charges": [3, 2, 1, 0], "further_charges_may_be_stable": true, "transition_levels": [{"charges": "+3/+2", "above_valence_band_eV": 0.34, "below_conduction_band_eV": 0.01, "kind": "shallow donor"}, {"charges": "+2/+1", "above_valence_band_eV": 0.34, "below_conduction_band_eV": 0.0, "kind": "shallow donor"}, {"charges": "+1/0", "above_valence_band_eV": 0.34, "below_conduction_band_eV": 0.0, "kind": "shallow donor"}], "formation_energy_with_fermi_level_at_valence_band_top_eV": {"+3": 1.0, "+2": 1.34, "+1": 1.68, "0": 2.03}, "formation_energy_with_fermi_level_in_mid_gap_eV": 1.52, "growth_for_these_energies": {"favours_the_defect": "most", "chemical_potentials_from_elements_at_0_K_eV": {"Sb": 0.0}, "in_equilibrium_with": ["elemental Sb"]}, "opposite_growth": {"chemical_potentials_from_elements_at_0_K_eV": {"Sb": -0.38}, "in_equilibrium_with": ["elemental Te", "solid Sb₂Se₃ from the Materials Project"], "adds_to_formation_energy_eV": 0.38}}, "structure": {"cell": {"a": 4.199, "c": 30.499}, "sites": [["Sb", "6c", 0, 0, 0.3919], ["Te", "6c", 0, 0, 0.218], ["Se", "3a", 0, 0, 0]], "relaxed_in": "r²SCAN+rVV10", "starting_structure": "a measured one from the Crystallography Open Database"}, "ground_state": {"method": "r²SCAN+rVV10", "program": "our DFT code", "energy_above_hull_meV_per_atom": 0, "magnetic_order": "none"}, "notes_on_the_results": {"notes": ["Charges from +3 to +1 were calculated, in a supercell of 50 atoms whose images lie 11.1 Å apart. There, at one mean-value k-point, away from Γ, VASP relaxed 13 defect structures with PBEsol, and then, with r²SCAN+rVV10, the best at each charge that the defect held. A relaxation stops, often at its first step in the second functional, once it is predicted to gain under 4 meV more in the first or 8 meV in the second, and that gain is counted. One that runs out of steps may have up to 50 meV left. The size correction (after Kumagai and Oba) uses a static permittivity of 20 to 151 by axis, from our DFT code's perturbation theory with r²SCAN. That functional gives this crystal a direct gap of only 0.21 eV, so the permittivity is a rough one, from a coarse k-mesh that avoids the points of high symmetry.", "Aligned by the mean electrostatic potential, HSE06's valence-band top lies 0.12 eV below r²SCAN+rVV10's, and its conduction-band bottom 0.06 eV above r²SCAN+rVV10's, whose gap is 0.16 eV with the supercell's settings. These values leave out spin–orbit coupling, which narrows the ground state's gap by 0.11 eV. Unless it is said below, a deep level stays put while those edges move, so its depth changes by that edge's shift.", "The level (+3/+2) is shallow: no deeper state of its electron was found by a search that began in PBEsol, and a hydrogen-like model with a calculated band mass of 0.14 free-electron masses binds it by under 0.01 eV. The level (+2/+1) is shallow: no deeper state of its electron was found by a search that began in PBEsol, and a hydrogen-like model with a calculated band mass of 0.14 free-electron masses binds it by under 0.01 eV. The level (+1/0) is shallow: no supercell had that charge, and a hydrogen-like model with a calculated band mass of 0.14 free-electron masses binds it by under 0.01 eV.", "At a charge of +3, it has 6 Te at 2.97 to 3.02 Å and 2 Sb at 3.59 Å.", "At a charge of +1 it or the atoms near it can rearrange, but the best such structure that was found misses being stable by 0.13 eV where it comes nearest: it has 5 Te at 2.82 to 3.21 Å and 1 Sb at 2.92 Å, and one Te atom has moved 0.9 Å away from it.", "No run was made at a charge of 0, so a deeper state there isn't ruled out. No run was made at a negative charge, since the search stops where PBEsol shows no level of the defect's own for more electrons, so such a state isn't ruled out.", "The remaining notes are on the crystal's structure and ground state.", "Learned potentials relaxed some other structures of this formula and put them higher, and DFT didn't calculate them, so one may still be lower."]}, "run_times": {"this_property": ["Our DFT code, r²SCAN single point, 2 runs (5 atoms): 6 s (100 k-points) and 8 s (338 k-points) on 4 vCPUs (AMD EPYC).", "Our DFT code, r²SCAN single point with band energies, 4 runs (5 atoms): from 3 s (121 k-points, bands at 4 k-points) to 10 s (169 k-points, bands at 88 k-points) on 4 vCPUs (AMD EPYC), summing to 22 s.", "Our DFT code, HSE06 single point with band energies, 4 runs (5 atoms, 100 k-points): from 37 s (bands at 3 k-points) to 56 s (bands at 4 k-points) on 16 vCPUs (AMD EPYC), summing to 3.1 min.", "Our DFT code, r²SCAN DFPT permittivity and Born charges with their ground state (5 atoms, 64 k-points): 3.5 min on 4 vCPUs (AMD EPYC).", "Our DFT code, r²SCAN DFPT Γ-point phonons with their ground state (5 atoms, 64 k-points): 4.2 min on 4 vCPUs (AMD EPYC).", "pydefect, finite-size charge corrections, 16 runs: 2 to 3 s each on 4 vCPUs (AMD EPYC), summing to 39 s.", "Its runs, timed or not, include those on the perfect crystal, and any on an element, but not those behind its hull of competing phases."]}}